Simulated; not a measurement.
{"material": "amorphous SiO₂/largely crystalline HfO₂ with an oxide layer of 50% In and 50% Li, at 3.6×10¹⁴ cations/cm²", "family": "thinner and thicker dipole layers between amorphous silica and largely crystalline hafnia", "design": {"dopant": "Li", "codopant": "In", "share": 50, "cations": 4}, "added_cations_1e14_per_cm2": {"In": 1.81, "Li": 1.81}, "method": "Learned potentials made this structure. NEP89 quenched the two films, and PET-MAD relaxed them, and then, with every mass set to 25 u, melted the middle of the stack at 5000 K, held it at 3200 K for 4.5 ps, cooled it to 1400 K in 9 ps and then to 100 K, and relaxed it. r²SCAN at 500 eV (PAW, Γ point, dipole correction) then relaxed it for up to 12 steps, towards 0.12 eV/Å. Atoms tagged 0 stayed where the potentials put them, and those tagged 2 moved as one body. The undoped stacks' and crystalline oxides' values were calculated beforehand in the DFT code, with the same PAW files. A threshold shift is the vacuum step of a blank, which is the same stack with a layer of HfO₂, less this stack's. The blank's layer has as many cations as this one. What HSE06 adds to the blank is taken from a blank with eight. No cell was tested for whether bonds still join the silica to the hafnia.", "check_against_measurements": "At this dose the method failed its check. With La, Al and Y, mean shifts from the blank were 0.165 V off, where predicting no shift gives 0.166, though the three came out in the measured order. From the stack with no layer, which wasn't the check's zero, they were 0.05 V off. The measured values were interpolated or scaled from other doses, and the other elements and quantities are unchecked at this one. No measured shift was compared for In. No measured shift was compared for Li.", "limits": "There is no silicon channel, gate metal or fixed charge, and the layer was put at the interface by hand. The potentials have no explicit long-range electrostatics. PET-MAD's energies favour large dipoles more than r²SCAN's do, so it probably exaggerates differences between layers. The slab's free faces can set its gap. The melt's height is fixed by an assumed volume for each oxide, which the added thickness mostly repeats.", "note": "This is one small glass. Its step scatters from glass to glass by 0.6 to 1.2 V, depending on the layer, so only the mean of many is a prediction. A state's shares are as the DFT code divides it among the atoms, and another division would give other shares.", "zero_of_the_shifts": "The blank only adds HfO₂ to HfO₂, which should shift nothing, yet its vacuum step lies 0.21 ± 0.05 V from that of the stack with no layer, for an unknown cause. So the zero of these shifts is unsure by about that much, and those from the blank were mostly more negative than the measured ones.", "threshold_shift_of_all_cells_V": {"mean": -0.477, "standard_error": 0.083, "cells": 128, "mean_from_the_stack_with_no_layer": -0.264}, "r2SCAN": {"vacuum_step_hafnia_less_silica_eV": -2.8, "slab_gap_eV": 1.764, "highest_filled_state_shares": {"O": 0.93, "Si": 0.04, "Hf": 0.0, "In": 0.0, "Li": 0.02}, "lowest_empty_state_shares": {"O": 0.39, "Si": 0.0, "Hf": 0.6, "In": 0.0, "Li": 0.0}, "threshold_shift_V": 0.429, "largest_force_left_eV_per_angstrom": 0.098, "dopants": {"In": {"effective_coordination_number": 4.1, "oxygen_bond_angstrom": 2.08, "share_of_its_oxygens_on_Si": 0.75, "share_of_its_oxygens_on_Hf": 0.38}, "Li": {"effective_coordination_number": 2.22, "oxygen_bond_angstrom": 1.835, "share_of_its_oxygens_on_Si": 1.0, "share_of_its_oxygens_on_Hf": 0.0}}, "Si_O_Si_bridges": 39, "oxygens_on_one_Si": 18, "O_O_bonds": 0}, "structure_from_the_learned_potentials": {"cell_angstrom": [10.5, 10.5, 28.0], "elements": "O O Si O Si Si Si O O O O Si O O O O O O O Si O Si O Si O Si Si O O Si O Si O O O O O Si O O Si O Si Si O O Si O O O O Si Si O O O Si O Si O O O O O O O O Si O Si Si O O O O O Hf O O Hf Hf Hf O O Hf O O O O O Hf O O Hf Hf Hf Hf O O O O O Hf O Hf O O O Hf O O O O O O O Hf Hf Hf Hf Hf O Hf Hf O O O O O O Hf O O Hf O O O Hf O O Hf O O O In O Li O In O O Li", "tags": "10101110010010010110101010010010010000111011101000000100111001110110001011212111111121122221121212111121122121122222111111212111111121111221111111111111", "positions_angstrom": [[9.384, 0.45, 9.897], [4.858, 1.587, 7.746], [4.039, 3.903, 11.907], [4.294, 5.002, 6.824], [0.601, 9.588, 15.426], [0.171, 1.322, 10.552], [3.477, 7.406, 10.146], [9.667, 4.363, 6.229], [8.791, 8.791, 8.372], [6.343, 8.492, 13.357], [9.619, 6.216, 7.892], [8.195, 3.984, 6.85], [5.232, 4.489, 10.954], [8.882, 0.385, 5.277], [7.023, 5.058, 6.493], [0.017, 1.644, 12.141], [2.601, 3.229, 6.013], [0.381, 8.185, 14.71], [4.665, 2.656, 12.78], [2.325, 1.642, 6.114], [10.205, 9.571, 16.823], [7.65, 1.052, 6.123], [2.284, 6.361, 10.371], [9.894, 7.629, 8.628], [4.892, 6.987, 10.858], [5.708, 5.776, 7.081], [1.197, 8.036, 6.353], [1.309, 0.157, 10.553], [0.794, 8.129, 7.95], [0.125, 5.529, 6.798], [3.175, 8.926, 10.633], [8.999, 10.402, 8.378], [2.305, 1.253, 7.717], [2.646, 3.474, 11.322], [0.942, 1.291, 5.371], [7.701, 0.554, 7.675], [5.988, 5.991, 8.669], [3.509, 1.893, 8.623], [3.674, 1.089, 9.994], [6.021, 0.516, 12.761], [0.16, 1.779, 13.738], [0.524, 9.231, 5.5], [2.878, 10.474, 10.877], [7.129, 9.946, 13.283], [9.231, 2.409, 14.172], [8.339, 3.732, 8.446], [8.115, 3.424, 14.682], [3.242, 3.494, 8.633], [4.696, 9.592, 7.189], [5.389, 7.23, 6.42], [7.774, 2.646, 6.07], [4.857, 0.524, 6.488], [4.173, 8.086, 7.097], [7.428, 6.074, 10.856], [3.883, 7.493, 8.591], [3.593, 0.827, 5.504], [5.921, 5.863, 10.292], [3.961, 4.457, 18.005], [9.0, 6.274, 11.256], [1.544, 5.079, 7.458], [6.196, 0.616, 5.59], [4.204, 3.63, 15.607], [0.374, 2.691, 9.77], [9.719, 7.462, 10.28], [0.556, 6.672, 5.732], [4.24, 0.79, 14.704], [7.037, 2.604, 15.623], [10.387, 0.167, 5.857], [2.803, 8.039, 6.236], [2.924, 4.26, 7.228], [4.557, 1.067, 13.146], [10.269, 0.291, 7.468], [5.126, 2.687, 19.301], [8.599, 1.242, 19.866], [6.114, 4.502, 20.899], [8.807, 4.641, 15.563], [1.839, 6.249, 21.876], [5.061, 6.316, 19.314], [1.41, 2.705, 14.256], [9.77, 6.548, 14.67], [6.413, 8.031, 15.224], [2.344, 4.364, 14.722], [9.946, 6.344, 17.082], [8.546, 8.159, 19.921], [9.524, 1.0, 21.654], [5.122, 8.701, 16.57], [0.744, 0.861, 18.801], [6.112, 1.002, 20.906], [8.31, 2.75, 22.0], [3.169, 8.0, 21.837], [7.002, 6.255, 20.281], [2.375, 5.734, 16.521], [5.076, 6.479, 15.265], [1.839, 9.746, 21.879], [4.108, 8.052, 20.004], [7.003, 2.751, 20.281], [10.0, 2.287, 18.645], [8.308, 6.244, 21.996], [6.337, 4.97, 16.926], [8.507, 9.954, 12.594], [0.513, 7.94, 18.645], [8.215, 7.584, 15.854], [9.526, 4.5, 21.641], [2.098, 9.707, 16.169], [4.147, 10.408, 16.428], [3.165, 0.998, 21.827], [0.088, 2.742, 20.937], [0.138, 4.195, 18.248], [7.003, 9.752, 20.284], [8.514, 4.55, 19.877], [2.448, 5.96, 19.924], [8.308, 9.746, 22.006], [0.087, 6.248, 20.94], [0.086, 9.746, 20.949], [6.112, 8.002, 20.908], [0.799, 4.495, 22.713], [4.087, 4.428, 20.043], [4.036, 1.0, 19.956], [4.297, 6.291, 17.187], [8.344, 4.873, 17.567], [5.454, 3.186, 17.194], [7.65, 6.558, 18.366], [9.524, 8.0, 21.649], [9.03, 8.128, 17.85], [3.167, 4.502, 21.825], [3.184, 7.751, 18.144], [3.233, 0.584, 18.066], [2.601, 9.655, 20.029], [7.23, 10.139, 15.02], [7.468, 3.014, 18.247], [1.173, 5.999, 18.151], [5.078, 9.73, 19.488], [0.799, 1.0, 22.723], [7.627, 0.759, 16.648], [9.092, 6.714, 12.821], [0.811, 5.427, 14.286], [5.666, 1.094, 17.14], [1.838, 2.747, 21.874], [0.798, 7.995, 22.721], [7.675, 9.776, 18.125], [1.54, 9.696, 18.207], [3.698, 4.913, 13.218], [9.336, 1.7, 16.935], [2.749, 2.763, 20.077], [5.51, 4.647, 14.321], [0.349, 0.337, 14.466], [9.505, 9.31, 11.304], [7.274, 4.187, 13.532], [1.27, 4.556, 10.324], [3.317, 0.356, 12.383], [9.852, 4.945, 10.97], [9.058, 3.539, 9.962]]}, "structure_after_r2SCAN": {"cell_angstrom": [10.5, 10.5, 28.0], "elements": "O O Si O Si Si Si O O O O Si O O O O O O O Si O Si O Si O Si Si O O Si O Si O O O O O Si O O Si O Si Si O O Si O O O O Si Si O O O Si O Si O O O O O O O O Si O Si Si O O O O O Hf O O Hf Hf Hf O O Hf O O O O O Hf O O Hf Hf Hf Hf O O O O O Hf O Hf O O O Hf O O O O O O O Hf Hf Hf Hf Hf O Hf Hf O O O O O O Hf O O Hf O O O Hf O O Hf O O O In O Li O In O O Li", "tags": "10101110010010010110101010010010010000111011101000000100111001110110001011212111111121122221121212111121122121122222111111212111111121111221111111111111", "positions_angstrom": [[9.439, 0.444, 9.886], [4.858, 1.587, 7.746], [4.095, 3.89, 11.8], [4.294, 5.002, 6.824], [0.901, 9.599, 15.263], [0.25, 1.309, 10.5], [3.52, 7.376, 10.151], [9.667, 4.363, 6.229], [8.791, 8.791, 8.372], [6.558, 8.557, 13.182], [9.619, 6.216, 7.892], [8.195, 3.984, 6.85], [5.306, 4.459, 10.875], [8.882, 0.385, 5.277], [7.023, 5.058, 6.493], [0.181, 1.744, 12.069], [2.601, 3.229, 6.013], [0.666, 8.203, 14.54], [4.772, 2.673, 12.689], [2.325, 1.642, 6.114], [10.517, 9.58, 16.668], [7.65, 1.052, 6.123], [2.348, 6.308, 10.376], [9.894, 7.629, 8.628], [4.944, 6.966, 10.861], [5.708, 5.776, 7.081], [1.197, 8.036, 6.353], [1.356, 0.109, 10.572], [0.794, 8.129, 7.95], [0.125, 5.529, 6.798], [3.217, 8.886, 10.668], [8.999, 10.402, 8.378], [2.305, 1.253, 7.717], [2.688, 3.441, 11.289], [0.942, 1.291, 5.371], [7.701, 0.554, 7.675], [5.988, 5.991, 8.669], [3.509, 1.893, 8.623], [3.691, 1.07, 9.978], [6.188, 0.571, 12.626], [0.382, 1.814, 13.659], [0.524, 9.231, 5.5], [2.935, 10.441, 10.875], [7.319, 10.023, 13.146], [9.465, 2.433, 14.139], [8.339, 3.732, 8.446], [8.331, 3.468, 14.538], [3.242, 3.494, 8.633], [4.696, 9.592, 7.189], [5.389, 7.23, 6.42], [7.774, 2.646, 6.07], [4.857, 0.524, 6.488], [4.173, 8.086, 7.097], [7.479, 6.073, 10.85], [3.883, 7.493, 8.591], [3.593, 0.827, 5.504], [5.977, 5.859, 10.27], [4.169, 4.484, 17.861], [9.06, 6.242, 11.221], [1.544, 5.079, 7.458], [6.196, 0.616, 5.59], [4.464, 3.698, 15.466], [0.452, 2.655, 9.672], [9.761, 7.452, 10.272], [0.556, 6.672, 5.732], [4.489, 0.828, 14.621], [7.254, 2.672, 15.501], [10.387, 0.167, 5.857], [2.803, 8.039, 6.236], [2.924, 4.26, 7.228], [4.716, 1.079, 13.045], [10.269, 0.291, 7.468], [5.404, 2.725, 19.143], [8.885, 1.257, 19.707], [6.397, 4.53, 20.728], [8.975, 4.716, 15.408], [2.122, 6.276, 21.705], [5.348, 6.338, 19.152], [1.627, 2.723, 14.21], [10.011, 6.596, 14.556], [6.681, 8.007, 15.015], [2.542, 4.403, 14.618], [10.224, 6.368, 16.913], [8.833, 8.209, 19.759], [9.807, 1.028, 21.483], [5.4, 8.643, 16.384], [1.012, 0.88, 18.652], [6.395, 1.03, 20.736], [8.593, 2.778, 21.83], [3.452, 8.028, 21.666], [7.285, 6.282, 20.11], [2.643, 5.778, 16.351], [5.429, 6.413, 15.085], [2.122, 9.774, 21.709], [4.39, 8.078, 19.833], [7.286, 2.779, 20.11], [10.262, 2.3, 18.458], [8.591, 6.272, 21.825], [6.57, 4.998, 16.934], [8.724, 10.056, 12.514], [0.801, 7.956, 18.501], [8.484, 7.665, 15.73], [9.809, 4.528, 21.47], [2.398, 9.72, 16.0], [4.449, 10.381, 16.299], [3.448, 1.026, 21.656], [0.37, 2.77, 20.767], [0.403, 4.222, 18.072], [7.285, 9.78, 20.113], [8.783, 4.586, 19.713], [2.731, 5.999, 19.763], [8.591, 9.774, 21.836], [0.37, 6.275, 20.769], [0.369, 9.774, 20.778], [6.395, 8.03, 20.737], [1.082, 4.523, 22.543], [4.367, 4.46, 19.876], [4.318, 1.026, 19.787], [4.597, 6.304, 17.006], [8.609, 4.905, 17.426], [5.681, 3.214, 17.027], [7.966, 6.604, 18.224], [9.807, 8.028, 21.479], [9.318, 8.169, 17.691], [3.45, 4.53, 21.655], [3.48, 7.781, 17.977], [3.508, 0.592, 17.906], [2.886, 9.682, 19.868], [7.412, 10.183, 14.881], [7.79, 3.005, 18.094], [1.453, 6.029, 17.987], [5.365, 9.756, 19.311], [1.082, 1.028, 22.552], [7.875, 0.798, 16.485], [9.18, 6.715, 12.781], [1.008, 5.432, 14.147], [5.931, 1.114, 17.02], [2.121, 2.775, 21.703], [1.081, 8.022, 22.55], [7.959, 9.816, 17.96], [1.818, 9.723, 18.042], [3.831, 4.947, 13.088], [9.614, 1.694, 16.762], [3.026, 2.784, 19.917], [5.7, 4.598, 14.034], [0.598, 0.353, 14.33], [9.632, 9.285, 11.218], [7.504, 4.146, 13.334], [1.325, 4.517, 10.239], [3.453, 0.335, 12.361], [9.914, 4.915, 10.938], [9.111, 3.493, 9.917]]}, "run_times": ["melt and quench of 2 cells with the learned potential PET-MAD, 64 runs (152 atoms): 3,425 to 6,943 s each on 4 vCPUs (AMD EPYC, Intel Xeon).", "r²SCAN relaxation, 128 runs (152 atoms): 103 to 882 s each on 16 vCPUs (AMD EPYC, Intel Xeon).", "HSE06 single point, 4 runs (152 atoms): 341 to 690 s each on 16 vCPUs (AMD EPYC, Intel Xeon)."]}